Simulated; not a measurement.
{"formula": "InGaO3", "space_group": "P6_3/mmc", "property": "point defect", "of": {"defect": "Si on Ga's site"}, "method": {"name": "HSE06 supercell at one k-point, with the atoms relaxed from where r²SCAN left them after a search in PBEsol, and corrected for its size, with r²SCAN's changes of energy in a larger supercell of 190 atoms", "program": "VASP 6.6.1, with our DFT code for the band gap and the permittivities, and pydefect 0.10.1 for the correction", "known_error": "Twenty donors' levels were 0.13 eV from measured ones on average, but the eight deeper than 0.1 eV were 0.3 off and the worst 1.2; those tests had no larger supercell and no relaxation in the hybrid."}, "notes": ["Charges from +1 to −1 were calculated, in a supercell of 90 atoms whose images lie 10.0 Å apart. There, at one mean-value k-point, away from Γ, VASP relaxed ten defect structures with PBEsol, and then, with r²SCAN, the best at each charge that the defect held. A relaxation stops, often at its first step in the second functional, once it is predicted to gain under 4 meV more in the first or 8 meV in the second, and that gain is counted. One that runs out of steps may have up to 50 meV left. The size correction (after Kumagai and Oba) uses a static permittivity of 9.6 to 16.1 by axis.", "Only the nearest neighbours are listed, so longer bonds may be left out.", "The remaining notes are on the crystal's structure and ground state.", "The gap of an oxide of Zn, Cd, In or tetravalent Sn in r²SCAN is often half the real one."], "caution": "Some of these results are doubtful; see the notes after them.", "values": {"host_band_gap_eV": 3.28, "stable_charges": [1, 0], "transition_levels": [{"charges": "+1/0", "above_valence_band_eV": 3.25, "below_conduction_band_eV": 0.02, "kind": "shallow donor"}]}, "structure": {"cell": {"a": 3.321, "c": 12.045}, "sites": [["In", "2a", 0, 0, 0], ["Ga", "2c", "1/3", "2/3", 0.25], ["O", "2b", 0, 0, 0.25], ["O", "4f", "1/3", "2/3", 0.0875]], "relaxed_in": "r²SCAN", "starting_structure": "a measured one from the Crystallography Open Database"}, "ground_state": {"method": "r²SCAN", "program": "our DFT code", "energy_above_hull_meV_per_atom": 0, "magnetic_order": "none"}, "notes_on_the_results": {"notes": ["VASP then relaxed the perfect cell and two of the defect's structures in HSE06, on the same lattice. The perfect cell's atoms hardly moved. The valence-band top is the perfect cell's highest level, moved by r²SCAN's step from its k-point to the true top, and the gap of 3.3 eV is HSE06's by our DFT code.", "With r²SCAN, VASP also relaxed the states that are stable or nearly so in a larger supercell, of 190 atoms whose images lie 13.8 Å apart, and corrected them likewise. That changed their energies by −0.01 eV at +1. HSE06 wasn't run in that cell, and its energies at those charges are given the same changes.", "As the Fermi level rises through the gap, the defect's charge goes from +1 to 0. (+1/0) is shallow: no deeper state of its electron was found, and a hydrogen-like model with a calculated band mass of 0.23 free-electron masses binds it by roughly 0.024 eV. No negative state was found to be stable in the gap.", "Counting from the valence-band top, the study from r²SCAN's energies, in the same gap, has (+1/0) shallow, about 0.024 eV from the conduction-band bottom by a hydrogen-like model.", "At a charge of +1, it has 5 O at 1.72 to 1.83 Å, where Ga had 5 O at 1.92 to 1.96 Å.", "In HSE06 some of the charge is in a band at a charge of 0, so that state is left out.", "The defect's own relaxation in HSE06 gained 0.01 eV at +1.", "At a charge of −1 the extra electrons spread widely from each of the search's usual starting structures that settled in PBEsol, whose conduction band lies too low. So four distorted starting structures were relaxed again at a k-point where that band lies 1.38 eV higher. None gave a settled structure with those electrons localised in the gap. A DX centre isn't ruled out.", "These further numbers aren't settled. A state at a charge of 0 isn't counted, since some of the charge is in a band. If it is counted, then by HSE06's own states, at +1 and 0, (+1/0) lies 0.52 eV inside the conduction band. The energy of so spread an electron depends on the cell. At its one k-point, the perfect crystal's lowest empty level lies 0.85 eV above the conduction-band bottom, and the electron gains up to 0.13 eV by exchange with itself.", "A shallow level's depth isn't the hybrid's own, since the model takes its mass and permittivity from the study in r²SCAN. HSE06 often makes so wide a gap too narrow, by a few tenths of an eV or, in the widest, by over 2 eV, so levels may lie further from one edge or both than is given, and one just inside the true gap may be missed."]}, "run_times": {"this_property": ["Our DFT code, r²SCAN single point (10 atoms, 98 k-points): 6 s on 4 vCPUs (Intel Xeon Platinum 8259CL).", "Our DFT code, HSE06 single point with band energies (10 atoms, 98 k-points, bands at 5 k-points): 22 s on 16 vCPUs (AMD EPYC).", "Our DFT code, r²SCAN single point with band energies (10 atoms, 243 k-points, bands at 4 k-points): 4 s on 4 vCPUs (AMD EPYC 9R05).", "Our DFT code, r²SCAN DFPT Γ-point phonons, permittivity and Born charges with their ground state (10 atoms, 192 k-points, further k-points of its own for the field's response): 4 s on one H100 GPU.", "pydefect, finite-size charge corrections, 11 runs: 2 to 17 s each on 4 vCPUs (AMD EPYC), summing to 41 s.", "Its runs, timed or not, include those on the perfect crystal, and the semilocal search for the defect's structures."]}}